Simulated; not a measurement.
{"title": "The residual resistivity of Al (fcc) with Zr on sites of Al, 12.0 for each 100 of all its sites", "composition, at.%": {"Al": 88.0, "Zr": 12.0}, "the perfect crystal": "Al (fcc), Fm-3m (225)", "series": ["The residual resistivity of Al (fcc) with Zr on sites of Al", "The residual resistivity of Al (fcc) with defects, about 12 for each 100 of all the crystal's sites", "The residual resistivity of metals with Zr on sites of the host, about 12 for each 100 of all the crystal's sites"], "method": "The Kubo–Greenwood formula, summed by our own script on the levels and velocities of plane-wave PAW DFT in VASP 6.6.1, in r²SCAN, PBEsol and LDA, all on structures that PBEsol relaxed at 400 eV on 2×2×2 k-points. Each method has one self-consistent run on each cell, on 8 other inequivalent k-points, at 400 eV, with a Gaussian smearing of 0.1 eV and the PBE PAW datasets Al and Zr_sv. The runs have no spin, and no moments were tried. A periodic cell conducts perfectly by itself, so each one's conductivity, as a mean over directions, was summed with an added scattering rate η of 0.1 to 0.5 eV (a Lorentzian's half width), and fitted to 1/(ρ + aη) + cη. The result is the cells' mean ρ, and the extrapolation is our own. The atoms are at rest, so it leaves out phonons, as well as grain boundaries, surfaces, spin–orbit coupling and localisation beyond the cell.", "structures found by": "Three supercells of different shapes each had 208 Al sites. In each, 25 random Al atoms were replaced by Zr. Each cell was shaken and relaxed on the learned potential PET-MAD, and PBEsol then relaxed its atoms and its cell. The disorder is frozen in, and wasn't annealed. We didn't calculate whether the crystal would hold so much, or would hold it in this form, so a real film may instead have other defects, clusters or a second phase.", "our tests": "We compared about 680 of our results with about 3 defects for each 100 sites, in PBEsol, with the dilute limit by another method and program, which they needn't match exactly. In hosts with ample carriers, about 530 defects with no spin gave a median of 0.99 times that limit, with four fifths between 0.78 and 1.22 times, and all between 0.3 and 2.5. Another 70 weak scatterers, whose limit is under 5 µΩ·cm, gave 0.8 to 2.3 times, and 34 that were run with spin 0.2 to 1.9. In semimetals and other hosts with few carriers, 46 gave 0.1 to 3.3 times. That leaves out the cases that we call unresolved and ten whose guests lay in another place, and no larger amount was compared. The functionals share these errors, so their spread is no bound on them.", "lab check": "This method narrowly passed its lab check on crystals. r²SCAN (or PBEsol, for three with moments) was off by a factor of 1.32 on average, where our limit for passing is 1.35, against the measured residual resistivities of 21 crystals with 2 to 26% of vacancies or solutes. It gave 0.6 to 1.3 times the measured value, but 3.5 times for one nitride whose perfect crystal is unstable. It put in the right order all ten pairs that differ only in amount, and whose measured values differ by over 20%. None had interstitials or exchanged atoms, and none was of NiAl, TiN, Ru, Mo, Rh or Ir.", "results": {"r²SCAN": {"the residual resistivity, in µΩ·cm": 68.9, "the same from each cell alone, µΩ·cm": [67.3, 67.7, 71.7], "the same from η of 0.2 to 0.6 eV, µΩ·cm": 69.3, "the same for the perfect crystal, which should give zero, µΩ·cm": 0.0, "states at the Fermi level, per eV and atom": 0.44, "the perfect crystal's states there": 0.41}, "PBEsol": {"the residual resistivity, in µΩ·cm": 67.1, "the same from each cell alone, µΩ·cm": [65.2, 65.3, 70.9], "the same from η of 0.2 to 0.6 eV, µΩ·cm": 67.4, "the same for the perfect crystal, which should give zero, µΩ·cm": 0.1, "states at the Fermi level, per eV and atom": 0.47, "the perfect crystal's states there": 0.43}, "LDA": {"the residual resistivity, in µΩ·cm": 66.9, "the same from each cell alone, µΩ·cm": [64.9, 64.9, 70.9], "the same from η of 0.2 to 0.6 eV, µΩ·cm": 67.0, "the same for the perfect crystal, which should give zero, µΩ·cm": 0.1, "states at the Fermi level, per eV and atom": 0.47, "the perfect crystal's states there": 0.42}}, "the methods' range, as % of their mean": 3, "the resistivity over the number of defects for each 100 of all the sites, µΩ·cm": {"r²SCAN": 5.7, "PBEsol": 5.6, "LDA": 5.6}, "each element's rough share of the states at the Fermi level within the atoms' spheres, in r²SCAN, %": {"Al": 49, "Zr": 51}, "the relaxed cells, in PBEsol": {"density, g/cm³": 3.4, "the perfect crystal's density, g/cm³": 2.76, "swelling over the perfect crystal with as many sites, % by volume (unsure by 0.5 points or more)": 4.7, "the largest principal strain of any cell against the perfect crystal, at equal volumes, % (unsure by up to 2 points)": 1.1, "rms move of the atoms from their sites, Å": 0.12, "shortest and typical distance from an atom of the first element to the nearest of the second, Å": {"Zr–Zr": [2.87, 3.04], "Zr–Al": [2.78, 2.83], "Al–Al": [2.68, 2.8]}}, "the first cell": {"vectors, Å": [[4.13, -10.074, 10.223], [4.086, -8.103, -12.295], [14.37, 6.051, 0.041]], "atoms, Å": [["Al", 18.44, -4.16, -10.26], ["Al", 18.35, -6.18, -8.18], ["Al", 18.33, -8.16, -6.1], ["Al", 16.48, -12.01, -4.06], ["Al", 18.5, -10.06, -3.97], ["Al", 20.59, -8.06, -3.88], ["Al", 18.47, -12.03, -1.94], ["Al", 12.38, -6.19, -10.21], ["Al", 14.38, -4.01, -10.14], ["Al", 16.44, -2.08, -10.11], ["Al", 10.29, -10.14, -8.18], ["Al", 12.33, -8.14, -8.15], ["Al", 14.36, -6.11, -8.14], ["Al", 16.38, -4.08, -8.12], ["Al", 10.27, -12.09, -6.12], ["Al", 12.31, -10.1, -6.08], ["Al", 14.34, -8.09, -6.1], ["Al", 16.35, -6.09, -6.12], ["Al", 18.44, -4.23, -6.09], ["Al", 10.24, -14.13, -4.09], ["Al", 12.29, -12.11, -4.04], ["Al", 14.35, -10.09, -4.06], ["Al", 16.4, -8.09, -4.12], ["Al", 18.47, -6.13, -4.0], ["Al", 10.2, -16.16, -2.06], ["Al", 12.26, -14.09, -2.03], ["Al", 14.3, -12.14, -2.1], ["Al", 16.36, -10.0, -2.07], ["Al", 18.48, -8.09, -1.96], ["Al", 18.41, -10.12, 0.07], ["Al", 20.51, -8.04, 0.14], ["Al", 6.15, -8.25, -10.31], ["Al", 10.26, -4.18, -10.29], ["Al", 8.19, -8.2, -8.28], ["Al", 10.23, -6.17, -8.26], ["Al", 14.28, -2.01, -8.16], ["Al", 16.36, -0.13, -8.17], ["Al", 8.23, -10.19, -6.2], ["Al", 10.25, -8.16, -6.2], ["Al", 12.28, -6.15, -6.14], ["Al", 14.34, -4.1, -6.07], ["Al", 16.42, -2.13, -6.1], ["Al", 8.24, -12.12, -4.03], ["Al", 10.26, -10.1, -4.1], ["Al", 12.31, -8.12, -4.07], ["Al", 14.36, -6.09, -4.08], ["Al", 16.44, -4.11, -4.05], ["Al", 8.26, -14.12, -1.96], ["Al", 10.26, -12.14, -2.01], ["Al", 12.26, -10.11, -2.02], ["Al", 14.28, -8.1, -2.05], ["Al", 18.43, -4.06, -1.99], ["Al", 8.22, -16.18, 0.05], ["Al", 12.36, -12.07, 0.06], ["Al", 14.27, -9.99, 0.04], ["Al", 16.38, -8.11, 0.09], ["Al", 18.45, -6.08, 0.05], ["Al", 14.35, -12.08, 2.12], ["Al", 16.36, -10.07, 2.07], ["Al", 18.41, -8.07, 2.08], ["Al", 4.08, -8.2, -8.25], ["Al", 6.16, -6.2, -8.2], ["Al", 8.29, -4.08, -8.19], ["Al", 8.25, -6.15, -6.21], ["Al", 10.23, -4.17, -6.19], ["Al", 12.28, -2.1, -6.14], ["Al", 14.3, -0.09, -6.11], ["Al", 6.17, -10.13, -4.01], ["Al", 8.22, -8.18, -4.19], ["Al", 10.25, -6.15, -4.16], ["Al", 12.36, -4.12, -4.09], ["Al", 14.43, -2.1, -4.05], ["Al", 16.45, -0.08, -4.06], ["Al", 6.22, -12.06, -1.94], ["Al", 10.36, -8.02, -2.06], ["Al", 12.36, -6.08, -2.01], ["Al", 14.45, -4.05, -2.0], ["Al", 16.49, -2.01, -2.05], ["Al", 8.24, -12.09, 0.07], ["Al", 10.33, -10.08, 0.07], ["Al", 12.33, -8.04, 0.03], ["Al", 14.37, -6.07, 0.03], ["Al", 16.42, -4.09, -0.01], ["Al", 8.2, -14.15, 2.07], ["Al", 10.27, -12.01, 2.11], ["Al", 12.35, -10.03, 2.14], ["Al", 14.38, -8.0, 2.11], ["Al", 16.4, -6.03, 2.12], ["Al", 18.47, -4.13, 2.08], ["Al", 16.46, -7.94, 4.17], ["Al", 18.52, -6.0, 4.14], ["Al", 4.06, -6.14, -6.21], ["Al", 6.22, -4.03, -6.24], ["Al", 8.24, -2.01, -6.13], ["Al", 4.09, -8.19, -4.13], ["Al", 8.23, -4.1, -4.19], ["Al", 10.28, -2.16, -4.2], ["Al", 12.46, -0.05, -4.06], ["Al", 14.37, 1.97, -4.05], ["Al", 6.07, -8.09, -2.0], ["Al", 8.18, -6.22, -2.08], ["Al", 12.43, -2.08, -2.04], ["Al", 14.42, -0.01, -2.01], ["Al", 6.17, -10.05, 0.01], ["Al", 8.26, -8.03, 0.08], ["Al", 10.27, -6.04, 0.06], ["Al", 12.36, -4.11, 0.02], ["Al", 14.41, -2.03, -0.05], ["Al", 16.44, 0.0, -0.04], ["Al", 6.14, -12.06, 2.05], ["Al", 8.22, -10.06, 2.05], ["Al", 10.33, -8.04, 2.06], ["Al", 12.32, -6.03, 2.1], ["Al", 14.37, -4.04, 2.01], ["Al", 16.34, -2.0, 2.0], ["Al", 8.19, -12.12, 4.09], ["Al", 10.25, -10.07, 4.08], ["Al", 12.3, -8.03, 4.18], ["Al", 14.33, -5.96, 4.14], ["Al", 16.42, -3.92, 4.0], ["Al", 14.38, -7.95, 6.18], ["Al", 16.51, -5.91, 6.09], ["Al", 4.1, -4.08, -4.17], ["Al", 6.14, -2.03, -4.16], ["Al", 8.15, 0.07, -4.13], ["Al", 4.11, -6.1, -2.07], ["Al", 12.3, 2.07, -2.11], ["Al", 14.32, 4.14, -2.11], ["Al", 6.16, -6.07, 0.03], ["Al", 8.23, -4.02, 0.05], ["Al", 12.41, 0.02, -0.04], ["Al", 14.34, 2.03, -0.09], ["Al", 6.24, -8.05, 2.02], ["Al", 8.26, -6.02, 2.05], ["Al", 10.32, -4.02, 2.16], ["Al", 12.39, -2.01, 2.11], ["Al", 14.37, 0.03, 1.96], ["Al", 6.19, -10.02, 4.05], ["Al", 8.23, -8.01, 4.0], ["Al", 10.26, -6.01, 4.14], ["Al", 12.33, -3.95, 4.15], ["Al", 14.38, -1.91, 3.97], ["Al", 16.44, 0.18, 3.93], ["Al", 6.08, -12.06, 6.07], ["Al", 8.17, -10.19, 6.09], ["Al", 16.44, -1.66, 6.12], ["Al", 12.37, -8.11, 8.17], ["Al", 14.46, -5.91, 8.13], ["Al", 16.49, -3.93, 8.22], ["Al", 2.02, -4.02, -2.12], ["Al", 4.04, -2.04, -2.13], ["Al", 6.06, -0.05, -2.01], ["Al", 4.1, -4.01, -0.1], ["Al", 6.11, -2.03, 0.01], ["Al", 8.22, 0.0, 0.03], ["Al", 10.34, 1.89, -0.06], ["Al", 4.13, -5.94, 1.98], ["Al", 6.22, -4.03, 2.07], ["Al", 8.21, -2.04, 2.08], ["Al", 10.3, -0.03, 2.19], ["Al", 12.31, 1.99, 2.08], ["Al", 4.11, -7.93, 3.82], ["Al", 6.22, -6.01, 4.09], ["Al", 8.24, -4.0, 4.16], ["Al", 10.28, -2.01, 4.18], ["Al", 12.28, 0.03, 4.15], ["Al", 6.39, -8.01, 6.11], ["Al", 8.19, -5.93, 6.17], ["Al", 10.23, -3.97, 6.23], ["Al", 12.25, -1.99, 6.19], ["Al", 6.11, -10.01, 8.12], ["Al", 8.17, -8.0, 8.34], ["Al", 10.26, -6.04, 8.28], ["Al", 2.01, -2.0, -0.15], ["Al", 4.07, -0.1, -0.06], ["Al", 6.23, 2.0, 0.03], ["Al", 2.07, -4.04, 1.78], ["Al", 4.16, -2.11, 2.02], ["Al", 6.18, -0.05, 2.02], ["Al", 4.23, -4.1, 4.12], ["Al", 4.27, -6.14, 6.16], ["Al", 4.12, -8.04, 8.29], ["Al", 4.09, -8.11, -12.22], ["Zr", 16.59, -14.18, -2.05], ["Zr", 20.53, -10.08, -1.88], ["Zr", 16.24, -12.02, -0.05], ["Zr", 8.18, -6.17, -10.37], ["Zr", 6.12, -10.36, -8.33], ["Zr", 12.3, -4.12, -8.19], ["Zr", 6.16, -12.34, -6.07], ["Zr", 16.4, -6.19, -2.02], ["Zr", 10.27, -14.12, 0.13], ["Zr", 6.12, -8.26, -6.25], ["Zr", 8.31, -10.0, -1.96], ["Zr", 14.48, -10.01, 4.22], ["Zr", 6.16, -6.13, -4.23], ["Zr", 10.26, -4.11, -2.07], ["Zr", 18.46, -3.72, 6.03], ["Zr", 16.37, 1.93, -6.16], ["Zr", 6.18, -4.07, -2.08], ["Zr", 8.16, -1.97, -2.08], ["Zr", 10.34, -0.11, -2.22], ["Zr", 4.07, -8.1, 0.13], ["Zr", 10.39, -1.99, 0.15], ["Zr", 10.05, -8.08, 6.19], ["Zr", 12.27, -5.95, 6.26], ["Zr", 14.52, -3.75, 6.09], ["Zr", 12.27, 4.08, 0.07]]}, "run_times": ["relaxations with the learned potential PET-MAD, and not DFT, 4 runs (208 atoms): 49 to 63 s each on 4 vCPUs (AMD EPYC).", "PBEsol relaxation, in VASP, 4 runs (208 atoms): 243 to 2,300 s each on 32 vCPUs (AMD EPYC, Intel Xeon).", "r²SCAN single point with optical matrix elements, in VASP, 6 runs (208 atoms): 614 to 2,591 s each on 32 vCPUs (AMD EPYC).", "PBEsol single point with optical matrix elements, in VASP, 6 runs (208 atoms): 307 to 1,088 s each on 32 vCPUs (AMD EPYC, Intel Xeon).", "LDA single point with optical matrix elements, in VASP, 6 runs (208 atoms): 200 to 1,685 s each on 32 vCPUs (AMD EPYC)."]}